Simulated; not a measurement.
{"formula": "CdZnS2", "space_group": "Pna2_1", "property": "point defect", "of": {"defect": "In on Cd's site"}, "method": {"name": "HSE06 supercell at one k-point, with the atoms held where r²SCAN left them after a search in PBEsol, and corrected for its size", "program": "VASP 6.6.1, with our DFT code for the band gap and the permittivities, and pydefect 0.10.1 for the correction"}, "notes": ["Charges from +1 to −1 were calculated, in a supercell of 48 atoms whose images lie 9.5 Å apart. There, at one mean-value k-point, away from Γ, VASP relaxed twelve defect structures with PBEsol, and then, with r²SCAN, the best at each charge that the defect held. A relaxation stops, often at its first step in the second functional, once it is predicted to gain under 4 meV more in the first or 8 meV in the second, and that gain is counted. One that runs out of steps may have up to 50 meV left. The size correction (after Kumagai and Oba) uses a static permittivity of 8.6 to 9.2 by axis.", "Only the nearest neighbours are listed, so longer bonds may be left out.", "The remaining notes are on the crystal's structure and ground state.", "The gap in r²SCAN is typically 20 to 30% too narrow, by our tests."], "caution": "Some of these results are doubtful; see the notes after them.", "values": {"host_band_gap_eV": 2.69, "stable_charges": [1, 0], "further_charges_may_be_stable": true, "transition_levels": [{"charges": "+1/0", "above_valence_band_eV": 2.65, "below_conduction_band_eV": 0.03, "kind": "shallow donor"}]}, "structure": {"cell": {"a": 6.866, "b": 7.988, "c": 6.5}, "sites": [["Cd", "4a", 0.0876, 0.1235, 0], ["Zn", "4a", 0.0781, 0.6261, -0.0003], ["S", "4a", 0.0678, 0.6115, 0.6402], ["S", "4a", 0.097, 0.1386, 0.6083]], "relaxed_in": "r²SCAN", "starting_structure": "a calculated one from the Alexandria database"}, "ground_state": {"method": "r²SCAN", "program": "our DFT code", "energy_above_hull_meV_per_atom": 6, "magnetic_order": "none"}, "notes_on_the_results": {"notes": ["VASP then ran HSE06 on four of the defect's structures and on the perfect cell, with the atoms held. Those are the states that were stable in r²SCAN or might become so, and the hybrid hasn't tested any other charge. The valence-band top is the perfect cell's highest level, moved by r²SCAN's step from its k-point to the true top, and the gap of 2.7 eV is HSE06's by our DFT code.", "As the Fermi level rises through the gap, the defect's charge goes from +1 to 0. (+1/0) is shallow: no deeper state of its electron was found, and a hydrogen-like model with a calculated band mass of 0.19 free-electron masses binds it by roughly 0.033 eV. No negative state was found to be stable in the gap (but no starting structure put a second electron into the first one's distortion).", "Counting from the valence-band top, the study from r²SCAN's energies, in the same gap, has (+1/0) at 2.45 eV. That study's energy at a charge of 0 isn't plain r²SCAN's, whose self-interaction tends to spread a carrier. The trapped electron's energy is taken from its orbital, as calculated in the same structure without that carrier. Not all of that study's levels are settled.", "At a charge of +1, it has 4 S at 2.49 Å, where Cd had 4 S at 2.54 Å.", "A shallow level's depth isn't the hybrid's own, since the model takes its mass and permittivity from the study in r²SCAN. HSE06 often makes so wide a gap too narrow, by a few tenths of an eV or, in the widest, by over 2 eV, so levels may lie further from one edge or both than is given, and one just inside the true gap may be missed."], "on_the_method": {"known_error": "Twenty donors' levels were 0.13 eV from measured ones on average, but the eight deeper than 0.1 eV were 0.3 off and the worst 1.2."}}, "run_times": {"this_property": ["Our DFT code, r²SCAN single point (16 atoms, 36 k-points): 22 s on 4 vCPUs (AMD EPYC).", "Our DFT code, HSE06 single point (16 atoms, 36 k-points): 91 s on 16 vCPUs (AMD EPYC).", "Our DFT code, r²SCAN single point with band energies (16 atoms, 54 k-points, bands at 4 k-points): 28 s on 4 vCPUs (AMD EPYC).", "Our DFT code, r²SCAN DFPT Γ-point phonons, permittivity and Born charges with their ground state (16 atoms, 48 k-points, 150-point k-mesh for the density and further k-points of its own for the field's response): 2.8 min on 16 vCPUs (AMD EPYC).", "pydefect, finite-size charge corrections, 19 runs: 2 s each on 4 vCPUs, summing to 38 s.", "Its runs, timed or not, include those on the perfect crystal, and the semilocal search for the defect's structures."]}}